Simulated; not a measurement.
{"formula": "ScSbTe", "space_group": "Pnma", "property": "refractive index and optical absorption", "method": {"name": "r²SCAN+rVV10 by independent particles, moved to HSE06's gap, without excitons, local fields, phonons or spin–orbit coupling", "program": "dft", "known_error": "In our tests on 54 crystals with direct gaps over 1.2 eV, it missed the refractive index measured below the gap by 3% on average, while Abbe numbers were about a quarter too high, and absorption near the edge was often only half the measured."}, "notes": ["If p, d or f levels of Sb and Te form a band edge, spin–orbit coupling mixes them, which can shrink the spread between polarisations.", "Coordinates of k are in the reciprocal axes of the conventional cell.", "The remaining notes are on the crystal's structure and ground state.", "The ground state's two gaps alone don't show whether spin–orbit coupling has inverted the bands.", "Without spin–orbit coupling, a narrow gap in r²SCAN+rVV10 of a compound of Sb, Te, Hg or Tl can be too wide as well as too narrow."], "caution": "Some of these results are doubtful; see the notes after them.", "values": {"refractive_index_at_long_wavelengths": 5.01, "electronic_permittivity": 25.1, "refractive_index_at_589_nm": 4.98, "refractive_index_at_589_nm_by_polarisation": {"along a": 5.0, "along b": 5.05, "along c": 4.99}, "birefringence_at_long_wavelengths": 1.287, "birefringence_at_589_nm": 0.053, "abbe_number": null, "onset_of_direct_absorption_at_1_per_μm_eV": 0.78, "onset_above_band_gap_eV": 0.5, "onset_of_direct_absorption_at_10_per_μm_eV": 0.89, "direct_absorption_at_589_nm_per_μm": 48, "efficiency_of_an_ideal_solar_cell_0.5_μm_thick_by_direct_absorption_percent": 3.0}, "structure": {"cell": {"a": 7.58, "b": 4.077, "c": 9.785}, "sites": [["Sc", "4c", 0.2292, 0.25, 0.1603], ["Sb", "4c", 0.1194, 0.25, 0.4552], ["Te", "4c", 0.0698, 0.25, 0.8467]], "relaxed_in": "r²SCAN+rVV10", "starting_structure": "a calculated one from the Alexandria database"}, "ground_state": {"method": "r²SCAN+rVV10", "program": "dft", "energy_above_hull_meV_per_atom": 65, "magnetic_order": "none"}, "notes_on_the_results": {"notes": ["Every transition is moved up by 0.26 eV, which makes the least direct gap 0.78 eV, as in HSE06. The band gap in HSE06 is 0.27 eV, and without phonons nothing is absorbed between the two.", "The transition across r²SCAN+rVV10's least direct gap, at the zone-boundary point k = (0.5, 0, 0.5), is allowed: its Kane energy 2|p|²/m is 1.44 eV, as a mean over polarisations (0.00 along a, 4.3 along b and 0.00 along c). Several states lie at each end, and the Kane energy is summed over those at one end.", "Some polarisation reaches 1 per μm at 0.78 eV, and at 0.91 eV all of them do, a spread of 0.14 eV. By axis, it is first reached at 0.91 eV along a, 0.78 eV along b and 0.87 eV along c.", "Up to 8 eV, the mean ε₂, smoothed, has a peak of 26 at 2.6 eV.", "Light of 589 nm lies above the direct gap, so the index there is the real part of a complex one, which we haven't tested and which can change fast with the wavelength. The mean index doesn't rise from 656 nm to 486, where it is 4.84 and 4.51, so it has no Abbe number.", "Sunlight (AM1.5G) offers 69.0 mA/cm² above the band gap of 0.27 eV, of which a film 500 nm thick on a mirror, with no reflection at its front, absorbs 56.0 by direct transitions. With only the radiative loss of a perfect absorber with that gap, a film's efficiency would be 3.0%.", "Spin–orbit coupling, which is left out, narrows the least direct gap by 0.07 eV, and may move the onsets by as much.", "The onsets share the error of HSE06's gap. In our tests on 27 semiconductors to which it gave under 1 eV, HSE06 missed the measured gap by 0.2 eV on average."]}, "run_times": {"this_property": ["HSE06 single point with band energies, 6 runs (12 atoms, 72 k-points): from 36 s to 55 s (both of those: bands at 6 k-points) on 16 vCPUs (AMD EPYC), summing to 4.6 min.", "r²SCAN+rVV10 single point with independent-particle optics, 2 runs (12 atoms, 120 k-points): 43 s (1 k-point for the optics, 39 empty bands) and 24 min (76 empty bands) on 4 vCPUs.", "Together these used 2.9 vCPU-hours."]}}